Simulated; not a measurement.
{"formula": "MnS2", "space_group": "Fd-3m", "property": "electric field gradients and quadrupole couplings", "method": {"name": "r²SCAN", "program": "dft", "known_error": "In our tests on 74 crystals, none a known magnet or with a U, 83 quadrupole couplings lay typically 10% from the measured ones, but small ones can be far off, and in four salts with nearly degenerate d orbitals Fe's Mössbauer splittings were mostly 1.6 to 3 times too large."}, "notes": ["The gradients are for atoms at rest. Vzz is the tensor's principal value of largest size. A coupling is the size of eQVzz/h, for the isotope's tabulated quadrupole moment Q (Stone, IAEA, INDC(NDS)-0833, 2021).", "The gradients are those of the magnetic state, whose order, uneven filling of the orbitals or slight distortion can give a site a gradient or an asymmetry that the structure's symmetry forbids. Where it makes a site's atoms differ, the largest is given. An NQR line leaves out the hyperfine field of that order, which would split it.", "The remaining notes are on the crystal's structure and ground state.", "r²SCAN can give a metal moments that are too large, or that the real one lacks, and can choose the wrong order.", "r²SCAN's large moments on Mn made several metals' volumes over 5% too large in our tests."], "caution": "Some of these results are doubtful; see the notes after them.", "values": {"sites": {"Mn": {"Vzz_1e21_V_per_m2": -0.59, "asymmetry": 0.0, "Vzz_axis": "along ⟨111⟩", "isotope": "55Mn", "quadrupole_coupling_size_MHz": 4.73, "highest_NQR_line_MHz": 1.42}, "S": {"Vzz_1e21_V_per_m2": -2.28, "asymmetry": 0.0, "isotope": "33S", "quadrupole_coupling_size_MHz": 3.82, "highest_NQR_line_MHz": 1.91}}}, "structure": {"origin_choice": 2, "cell": {"a": 9.627}, "sites": [["Mn", "16c", 0, 0, 0], ["S", "32e", 0.2435, 0.2435, 0.2435]], "relaxed_in": "r²SCAN", "starting_structure": "a calculated one from the Materials Project"}, "ground_state": {"method": "r²SCAN", "program": "dft", "energy_above_hull_meV_per_atom": 9, "magnetic_order": "ferromagnetic"}, "notes_on_the_results": {"notes": ["Among the atoms of Mn, Vzz lies along 4 different directions.", "By Löwdin's projections, Mn's d orbitals hold 5.39 electrons, and dxy + dx²−y² − (dxz + dyz)/2 − dz² is −0.02, with z along the axis of Vzz. These counts move charge from anions to cations, so they compare only between sites with like neighbours, and to about 0.03 electron. A positive imbalance makes Vzz more positive, but uneven p orbitals, which aren't counted, often outweigh it.", "At S, a coarser mesh of k-points may change the gradient by up to a quarter, or by 0.04 × 10²¹ V/m² where it is small.", "The remaining notes are on the crystal's structure and ground state.", "The crystal lies 9 meV per atom above another structure of this formula, one built by analogy with a form of VS₂, in space group P-3m1.", "The gap depends on the magnetic order: on the k-points of the final runs in r²SCAN, an order with opposed spins at +5.5 meV per Mn has a gap of about 0.4 eV, where the given order has none.", "The ground state's bands, in r²SCAN, touch or overlap only slightly, and that functional can close a real gap."]}, "run_times": {"this_property": ["r²SCAN single point with electric field gradients (12 atoms, 1,024 k-points, spin-polarised): 14 s on 16 vCPUs (AMD EPYC).", "r²SCAN single point with electric field gradients (12 atoms, 432 k-points, spin-polarised): 30 s on 4 vCPUs (Intel Xeon).", "r²SCAN single point (12 atoms, 8×8×8 k-mesh, spin-polarised): 25 s on 4 vCPUs (Intel Xeon).", "Together these used 7.4 vCPU-minutes."]}}